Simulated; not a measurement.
{"formula": "Pb2TeO5", "space_group": "C2/c", "property": "relaxed structure and formation energy", "method": {"name": "r²SCAN", "program": "dft", "known_error": "On oxides and halides in our tests, it missed measured formation enthalpies by 0.07 eV per atom and volumes by 1% on average. Its competing phases and elements may have used one too. Put on one zero, their energies agreed within 0.13 meV per atom in nine of ten, but about one magnetic run in fifty ended in another state."}, "notes": ["The values with spin–orbit coupling rest on a further run, with no atom moved. All the others leave it out. In our tests on four compounds of Pb, formation energies lay 0.12 eV per atom below measured enthalpies on average without the coupling, and 0.03 below with it.", "The hull is built from a list of measured and predicted phases of these elements, in the same method. Most of those were relaxed by a learned potential and then loosely by DFT, which in a few left the potential's cell as it was.", "Without spin–orbit coupling, which lowers free atoms of Tl, Pb, Bi and Po, the cohesive energy is too high.", "A label such as O1 counts that element's sites, in the structure's order.", "The formation energy is relative to fcc Pb, trigonal Te and O₂ molecules.", "The gap in r²SCAN is typically 20 to 30% too narrow, by our tests.", "With spin–orbit coupling a gap in r²SCAN is usually too narrow, so it needn't be nearer the real one than the gap without."], "values": {"formation_energy_eV_per_atom": -1.255, "energy_above_hull_meV_per_atom": 0, "cohesive_energy_eV_per_atom": 4.02, "band_gap_eV": 2.7, "gap_is_direct": false, "least_direct_gap_eV": 2.95, "density_g_per_cm3": 8.7, "volume_Å3_per_atom": 14.84, "magnetic_order": "none", "formation_energy_with_spin_orbit_eV_per_atom": -1.167, "band_gap_with_spin_orbit_eV": 2.57, "least_direct_gap_with_spin_orbit_eV": 2.82, "dimensions_of_bonding": 3, "is_polar": false, "nearest_neighbours_Å": {"Te–O": 1.9, "Pb–O": 2.38}, "neighbours": {"Pb": "6 O at 2.38 to 2.91 Å [1 more O at 3.05 Å]", "Te": "6 O (2 at 1.90, 2 at 1.92 and 2 at 2.02 Å) [TeO₆ octahedron]", "O1": "2 Te at 2.02 Å (138° apart) and 2 Pb at 2.91 Å", "O2": "1 Te at 1.90 Å and 3 Pb (1 at 2.38, 1 at 2.61 and 1 at 2.65 Å)", "O3": "1 Te at 1.92 Å and 2 Pb at 2.38 and 2.53 Å"}, "shortest_distances_of_other_pairs_Å": {"Pb–Pb": 3.68}, "lowest_mixture_of_other_formulas": [{"formula": "PbTeO4", "space_group": "C2/c", "share_of_atoms": 0.562, "formation_energy_eV_per_atom": -1.194, "structure_is_from": "OQMD"}, {"formula": "Pb5TeO8", "space_group": "P2_1/c", "share_of_atoms": 0.438, "formation_energy_eV_per_atom": -1.269, "structure_is_from": "the Materials Project"}], "energy_above_that_mixture_meV_per_atom": -29}, "measured": ["Measured at an unlisted temperature: a = 13.105 Å, b = 5.714 Å, c = 7.535 Å and β = 123.76° (Kampf et al., American Mineralogist, 2010; COD 9015570). The relaxed volume is 1.3% larger. In the measured cell, the relaxed fractional coordinates put every atom within 0.04 Å of its measured place.", "The calculation began from the structure of COD 2002145 (Zeitschrift für Naturforschung B 53, 287, 1998).", "Measured: density 8.806 g/cm³ (ottoite, calculated from X-ray cell).", "Measured: volume 14.66 Å³/atom (diffraction)."], "structure": {"cell": {"a": 13.126, "b": 5.762, "c": 7.564, "beta": 123.87}, "sites": [["Pb", "8f", 0.1587, 0.4906, 0.0026], ["Te", "4a", 0, 0, 0], ["O", "4e", 0, 0.1247, 0.25], ["O", "8f", 0.0553, 0.2978, 0.6282], ["O", "8f", 0.165, 0.1102, 0.1303]], "relaxed_in": "r²SCAN", "before_relaxation": {"source": "a measured one from the Crystallography Open Database", "space_group": "Cc", "cell": {"a": 13.099, "b": 5.714, "c": 7.52, "beta": 123.8}, "sites": [["Pb", "4a", 0, 0.0034, 0], ["Pb", "4a", 0.1777, 0.4964, 0.9962], ["Te", "4a", 0.3392, 0, 0.4969], ["O", "4a", 0.0109, 0.4112, 0.1311], ["O", "4a", 0.1785, 0.1416, 0.8671], ["O", "4a", 0.277, 0.2832, 0.3666], ["O", "4a", 0.3285, 0.1286, 0.7366], ["O", "4a", 0.394, 0.3041, 0.1283]]}}, "notes_on_the_results": {"notes": ["DFT reaches this structure both by itself and after a learned potential has taken the relaxation's first steps. No distortion of lower symmetry was looked for, except any that an order of spins or orbitals brings, so the crystal may be unstable against one.", "The crystal's relaxation began in space group Cc with 16 atoms in the primitive cell, and ended within 0.03 Å of the higher symmetry of space group C2/c.", "Through its 6 O, Pb shares a face with 1 Pb, edges with 1 Pb and 2 Te, and corners with 4 Pb (Pb–O–Pb 99 to 120°) and 3 Te. Through its 6 O, Te shares edges with 4 Pb, and corners with 6 Pb and 2 Te (Te–O–Te 138°).", "Learned potentials relaxed some other structures of this formula and put them higher, and DFT didn't calculate them. The nearest is in space group C2/m, and is estimated to lie about 135 meV per atom higher.", "The relaxed crystal is itself among the listed phases, one from the Materials Project, and the Materials Project or the COD lists a sample in its space group.", "No moments survive from a start with parallel spins.", "The band gap is indirect, from a point near k = (0.23, 0, 0.41) to a point near k = (1, 0.32, 0). The least direct gap lies at a point near k = (0.96, 0.29, 0.01). Here k is in the reciprocal axes of the conventional cell."]}, "run_times": {"relaxation_and_ground_state": ["The learned potential PET-MAD, first guess at the structure, which DFT may not use (16 atoms): 13 s on 4 vCPUs (AMD EPYC).", "r²SCAN single point, 3 runs (16 atoms): from 15 s (30 k-points) to 27 s (45 k-points, spin-polarised) on 4 vCPUs (AMD EPYC), summing to 67 s.", "r²SCAN relaxation, 2 runs (16 atoms): 15 s (45 k-points, 9 steps) and 16 s (160 k-points, 2 steps) on 16 vCPUs (AMD EPYC).", "r²SCAN relaxation (16 atoms, 30 k-points, 6 steps): 25 s on 4 vCPUs (AMD EPYC).", "r²SCAN single point with band energies, 2 runs (16 atoms, 45 k-points): 9 s (bands at 54 k-points) and 14 s (bands at 91 k-points) on 16 vCPUs (AMD EPYC).", "r²SCAN single point with band energies (16 atoms, 45 k-points, bands at 44 k-points): 35 s on 4 vCPUs (AMD EPYC).", "r²SCAN+SOC single point with band energies, 2 runs (16 atoms, 30 k-points): 17 s (bands at 13 k-points) and 31 s (with a search for the band edges over many further k-points) on 16 vCPUs (AMD EPYC).", "Together these used 37 vCPU-minutes."]}}